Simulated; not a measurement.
{"formula": "MnAsO4·H2O", "space_group": "C2/c", "property": "effective masses", "method": {"name": "r²SCAN+U without spin–orbit coupling or phonons, as the bare bands' conductivity masses, averaged over each edge's carriers at 300 K", "program": "The DFT code and BoltzTraP2 26.3.1"}, "notes": ["A carrier's mass is the harmonic mean over directions.", "The distance to the next band is the least at one k-point, among the states within 0.1 eV of the edge.", "The moments are held in their order, which a real crystal may have lost at 300 K. Another order, even of nearly the same energy, can halve or double a heavy mass.", "These masses can depend strongly on the U, and with the same U two codes differed by a quarter in one of our tests. Real carriers in such a crystal may hop as small polarons, which are left out.", "The remaining notes are on the crystal's structure and ground state.", "In our tests on oxides, the gap in r²SCAN with a U missed measured ones by 0.5 eV on average, and was about as often too wide as too narrow.", "r²SCAN+U can choose the wrong magnetic order, or give one to a crystal that really has none."], "caution": "Some of these results are doubtful; see the notes after them.", "structure": {"cell": {"a": 6.995, "b": 7.906, "c": 7.485, "beta": 111.78}, "sites": [["Mn", "4c", 0.25, 0.25, 0], ["H", "8f", 0.0827, 0.0324, 0.7004], ["As", "4e", 0, 0.4303, 0.25], ["O", "4e", 0, 0.8932, 0.25], ["O", "8f", 0.0278, 0.3089, 0.077], ["O", "8f", 0.2154, 0.4505, 0.8462]], "relaxed_in": "r²SCAN+U (U = 1.7 eV on Mn)", "starting_structure": "a calculated one from the Materials Project"}, "values": {"electron_mass_mₑ": 6.2, "electron_masses_by_direction_mₑ": {"at 12° from a": 3.4, "along b": 8.2, "at 12° from the normal to the ab plane": 16}, "electron_density_of_states_mass_mₑ": 5.3, "effective_density_of_conduction_states_at_300_K_per_cm3": 3.1e+20, "distance_to_the_next_conduction_band_of_its_spin_eV": 0.0, "hole_mass_mₑ": 9.3, "hole_masses_by_direction_mₑ": {"at 2° from [101]": 5.6, "along b": 9.9, "at 2° from [10−1]": 23}, "hole_density_of_states_mass_mₑ": 10, "effective_density_of_valence_states_at_300_K_per_cm3": 8.2e+20, "distance_to_the_next_valence_band_of_its_spin_eV": 0.0}, "ground_state": {"method": "r²SCAN+U", "program": "dft", "energy_above_hull_meV_per_atom": 0, "magnetic_order": "antiferromagnetic"}, "notes_on_the_results": {"notes": ["The gap of these bands, 2.24 eV, is well under HSE06's, 3.81, but HSE06 can overstate the gaps of such compounds, so either may be the nearer.", "The magnetic cell is twice as large as the crystal's primitive cell. That folds the bands, so the next band can be the same one, brought from another wavevector."], "on_the_method": {"known_error": "We have no test on magnets or on bands as narrow as its electrons' and holes', whose masses depend strongly on the functional and the U, and whose real carriers often hop as small polarons."}}, "run_times": {"this_property": ["r²SCAN+U single point with band energies, 6 runs (36 atoms, 120 k-points, spin-polarised): from 17 s (bands at 1 k-point) to 69 s (bands at 266 k-points) on 16 vCPUs (AMD EPYC), summing to 4.4 min.", "BoltzTraP2, band interpolation and Boltzmann transport (36 atoms, 8 bands, 312 irreducible k-points): 5 s on 4 vCPUs (AMD EPYC).", "Together these used 71 vCPU-minutes."]}}